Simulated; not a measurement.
{"formula": "ScCu5In7", "space_group": "Imm2", "property": "electric field gradients and quadrupole couplings", "method": {"name": "r²SCAN", "program": "dft", "known_error": "In our tests on 74 crystals, 83 quadrupole couplings of various elements lay typically 10% from the measured ones, and within 25% four times in five, though small ones can be far off."}, "notes": ["The gradients are for atoms at rest. Vzz is the tensor's principal value of largest size. A coupling is the size of eQVzz/h, for the isotope's tabulated quadrupole moment Q (Stone, IAEA, INDC(NDS)-0833, 2021). A site's number counts its element's sites in the structure's order.", "Spin–orbit coupling is left out, which can move the gradients at and beside In. In our tests it moved some heavy elements' by next to nothing, and Bi's in Bi₂Se₃ by over half."], "caution": "Some of these results are doubtful; see the notes after them.", "values": {"sites": {"Sc": {"Vzz_1e21_V_per_m2": 0.5, "asymmetry": 0.74, "isotope": "45Sc", "quadrupole_coupling_size_MHz": 2.68, "highest_NQR_line_MHz": 0.54}, "Cu1": {"Vzz_1e21_V_per_m2": 2.18, "asymmetry": 0.56, "Vzz_axis": "along c", "isotope": "63Cu", "quadrupole_coupling_size_MHz": 11.6, "highest_NQR_line_MHz": 6.1}, "Cu2": {"Vzz_1e21_V_per_m2": 1.63, "asymmetry": 0.7, "Vzz_axis": "at 39° to its shortest bond (to In)", "isotope": "63Cu", "quadrupole_coupling_size_MHz": 8.66, "highest_NQR_line_MHz": 4.67}, "In1": {"Vzz_1e21_V_per_m2": -7.9, "asymmetry": 0.94, "isotope": "115In", "quadrupole_coupling_size_MHz": 148, "highest_NQR_line_MHz": 22.7}, "In2": {"Vzz_1e21_V_per_m2": 4.54, "asymmetry": 0.03, "isotope": "115In", "quadrupole_coupling_size_MHz": 84.8, "highest_NQR_line_MHz": 14.1}, "In3": {"Vzz_1e21_V_per_m2": 6.14, "asymmetry": 0.61, "isotope": "115In", "quadrupole_coupling_size_MHz": 115, "highest_NQR_line_MHz": 18.5}, "In4": {"Vzz_1e21_V_per_m2": 10.4, "asymmetry": 0.02, "isotope": "115In", "quadrupole_coupling_size_MHz": 193, "highest_NQR_line_MHz": 32.2}, "In5": {"Vzz_1e21_V_per_m2": 8.56, "asymmetry": 0.8, "isotope": "115In", "quadrupole_coupling_size_MHz": 160, "highest_NQR_line_MHz": 25.2}}}, "structure": {"cell": {"a": 5.513, "b": 9.285, "c": 9.261}, "sites": [["Sc", "2a", 0, 0, 0], ["Cu", "2b", 0, 0.5, 0.253], ["Cu", "8e", 0.2428, 0.2449, 0.7496], ["In", "2a", 0, 0, 0.3451], ["In", "2a", 0, 0, 0.6657], ["In", "2b", 0, 0.5, 0.7353], ["In", "4d", 0, 0.3193, 0.4841], ["In", "4d", 0, 0.3302, 0.0118]], "relaxed_in": "r²SCAN", "starting_structure": "a guess, made by putting other elements into a known structure and scaling its cell"}, "ground_state": {"method": "r²SCAN", "program": "dft", "energy_above_hull_meV_per_atom": 92, "magnetic_order": "none"}, "notes_on_the_results": {"notes": ["By Löwdin's projections, Cu1's d orbitals hold 9.76 electrons, and dxy + dx²−y² − (dxz + dyz)/2 − dz² is +0.02, with z along the axis of Vzz; Cu2's d orbitals hold 9.76 electrons, and dxy + dx²−y² − (dxz + dyz)/2 − dz² is +0.01, with z along the axis of Vzz. These counts move charge from anions to cations, so they compare only between sites with like neighbours, and to about 0.03 electron. A positive imbalance makes Vzz more positive, but uneven p orbitals, which aren't counted, often outweigh it.", "At Sc, In1, In2, In3, In4 and In5, a coarser mesh of k-points may change the gradient by up to a quarter, or by 0.04 × 10²¹ V/m² where it is small.", "Where the asymmetry is near 1, Vzz's sign and axis say little."]}, "run_times": {"this_property": ["r²SCAN single point with electric field gradients, 2 runs (13 atoms): 17 s (360 k-points) and 30 s (768 k-points) on 16 vCPUs (AMD EPYC).", "r²SCAN single point (13 atoms, 360 k-points): 18 s on 16 vCPUs (AMD EPYC).", "Together these used 17 vCPU-minutes."]}}